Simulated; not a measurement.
{"formula": "ZnC8O4F4·4H2O", "space_group": "P-1", "property": "effective masses", "method": {"name": "r²SCAN+rVV10 without spin–orbit coupling or phonons, as the bare bands' conductivity masses, averaged over each edge's carriers at 300 K", "program": "The DFT code and BoltzTraP2 26.3.1"}, "notes": ["A carrier's mass is the harmonic mean over directions.", "The distance to the next band is the least at one k-point, among the states within 0.1 eV of the edge.", "A density-of-states mass gives the effective density of states at 300 K, and can lie under the conductivity mass where a band isn't parabolic.", "Values are capped at 50 mₑ. A heavier mass is only rough, and the interpolation's noise can make it far too light.", "Coordinates of k are in the reciprocal axes of the conventional cell.", "The remaining notes are on the crystal's structure and ground state.", "The gap in r²SCAN+rVV10 is typically 20 to 30% too narrow, by our tests."], "caution": "Some of these results are doubtful; see the notes after them.", "values": {"electron_mass_mₑ": 6.5, "electron_masses_by_direction_mₑ": {"at 11° from [10−1]": 3.0, "at 31° from the normal to the bc plane": 11, "at 12° from b": 22}, "electron_density_of_states_mass_mₑ": 5.7, "effective_density_of_conduction_states_at_300_K_per_cm3": 3.4e+20, "conduction_bottom_at": "zone-boundary point k = (0.5, 0.5, 0)", "distance_to_the_next_conduction_band_eV": 1.42, "hole_mass_mₑ": 15, "hole_masses_by_direction_mₑ": {"at 3° from a": 6.1, "at 16° from the normal to the ac plane": 36, "at 3° from the normal to the ab plane": "over 50"}, "hole_density_of_states_mass_mₑ": 11, "effective_density_of_valence_states_at_300_K_per_cm3": 9.4e+20, "valence_top_at": "zone-boundary point k = (0.5, 0.5, 0)", "distance_to_the_next_valence_band_eV": 0.29}, "structure": {"cell": {"a": 5.04, "b": 6.481, "c": 8.954, "alpha": 73.26, "beta": 91.04, "gamma": 74.15}, "sites": [["Zn", "1a", 0, 0, 0], ["H", "2i", 0.1604, 0.1773, 0.209], ["H", "2i", 0.1853, 0.5916, 0.0847], ["H", "2i", 0.3138, 0.6596, 0.9277], ["H", "2i", 0.4225, -0.0049, 0.1815], ["C", "2i", 0.1843, 0.3673, 0.7638], ["C", "2i", 0.3421, 0.438, 0.6265], ["C", "2i", 0.3838, 0.3272, 0.513], ["C", "2i", 0.4593, 0.6134, 0.6087], ["O", "2i", 0.0204, 0.5201, 0.8052], ["O", "2i", 0.2283, 0.1586, 0.8269], ["O", "2i", 0.2207, 0.0366, 0.1837], ["O", "2i", 0.2927, 0.6925, 0.0263], ["F", "2i", 0.2669, 0.165, 0.5168], ["F", "2i", 0.4297, 0.7276, 0.7135]], "relaxed_in": "r²SCAN+rVV10", "starting_structure": "a measured one from the Crystallography Open Database"}, "ground_state": {"method": "r²SCAN+rVV10", "program": "dft", "energy_above_hull_meV_per_atom": 202, "magnetic_order": "none"}, "notes_on_the_results": {"notes": ["Holes, whose edge lies at the zone-boundary point k = (0.5, 0.5, 0): 6.07 mₑ at 3° from a, 36.4 at 16° from the normal to the ac plane and 190 at 3° from the normal to the ab plane, with a harmonic mean of 15.2. Their density-of-states mass, with all bands and valleys, is 11.2 mₑ. At the edge's own wavevector, the next band lies 0.38 eV lower. Among the states within 0.1 eV of the edge, that vertical distance falls to about 0.29 eV.", "The remaining notes are on the crystal's structure and ground state.", "Its volume ends 8% smaller than in the measured structure from which it began. The calculation leaves out thermal and zero-point expansion."], "on_the_method": {"known_error": "We have no test on bands as narrow as its electrons' and holes', whose masses depend strongly on the functional, and whose real carriers often hop as small polarons."}}, "run_times": {"this_property": ["r²SCAN+rVV10 single point with band energies, 4 runs (29 atoms, 48 k-points): from 13 s (bands at 100 k-points) to 19 s (bands at 320 k-points) on 16 vCPUs (AMD EPYC), summing to 67 s.", "BoltzTraP2, band interpolation and Boltzmann transport (29 atoms, 3 bands, 362 irreducible k-points): 3 s on 4 vCPUs (Intel Xeon).", "Together these used 18 vCPU-minutes."]}}